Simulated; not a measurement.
{"formula": "Mg3GeTe4", "space_group": "I-42m", "property": "Raman spectrum", "method": {"name": "harmonic modes at Γ, from force constants by displacements in r²SCAN+rVV10, and Born charges and Raman tensors by perturbation theory in r²SCAN, with Placzek's formula for a powder's areas at 532 nm and 300 K, off resonance", "program": "The DFT code, with our own scripts for the modes, their symmetries and their areas", "known_error": "In our tests on 40 insulators, half of 110 measured Raman lines were met within 1.4%, and nine in ten within 7%; the line of largest area was the one that is measured strongest in 8 of 10 crystals (whose spectra we took from memory), and no efficiency was set against a measured one."}, "notes": ["Strongest means of largest area. Widths aren't calculated, and a narrow line may stand taller.", "Only a few kinds of bond are examined in naming a mode's motion, so it may also stretch others.", "Stability away from Γ wasn't calculated.", "The values leave out spin–orbit coupling.", "The remaining notes are on the crystal's structure and ground state.", "The gap in r²SCAN+rVV10 is typically 20 to 30% too narrow, by our tests."], "caution": "Some of these results are doubtful; see the notes after them.", "structure": {"cell": {"a": 6.502, "c": 13.019}, "sites": [["Mg", "2a", 0, 0, 0], ["Mg", "4d", 0, 0.5, 0.25], ["Ge", "2b", 0, 0, 0.5], ["Te", "8i", 0.2424, 0.2424, 0.1282]], "relaxed_in": "r²SCAN+rVV10", "starting_structure": "a calculated one from the Alexandria database"}, "values": {"lines_allowed_by_symmetry": 14, "strongest_line_cm-1": 58, "strongest_line_percent_of_area": 37, "strongest_line_efficiency_1e-9_per_cm_per_sr": 1500, "total_efficiency_1e-9_per_cm_per_sr": 4100, "lines": [{"frequency_cm-1": 41, "symmetry": "E", "area_percent_of_strongest": null, "kinetic_energy_and_motion": "Te 84%"}, {"frequency_cm-1": 58, "symmetry": "B2", "area_percent_of_strongest": 100, "kinetic_energy_and_motion": "Te 78%"}, {"frequency_cm-1": 64, "symmetry": "E", "area_percent_of_strongest": 2, "kinetic_energy_and_motion": "Te 85%"}, {"frequency_cm-1": 65, "symmetry": "B1", "area_percent_of_strongest": 32, "kinetic_energy_and_motion": "Te 81%, Mg 19%"}, {"frequency_cm-1": 109, "symmetry": "A1", "area_percent_of_strongest": 24, "kinetic_energy_and_motion": "Te 100%"}, {"frequency_cm-1": 120, "symmetry": "A1", "area_percent_of_strongest": 64, "kinetic_energy_and_motion": "Te 100%"}, {"frequency_cm-1": 150, "symmetry": "E", "area_percent_of_strongest": 19, "kinetic_energy_and_motion": "Ge 78%, Te 21%; stretches Ge–Te"}, {"frequency_cm-1": 153, "symmetry": "B2", "area_percent_of_strongest": 5, "kinetic_energy_and_motion": "Ge 70%, Te 28%; stretches Ge–Te"}, {"frequency_cm-1": 227, "symmetry": "B1", "area_percent_of_strongest": 6, "kinetic_energy_and_motion": "Mg 81%, Te 19%; stretches Mg–Te"}, {"frequency_cm-1": 232, "symmetry": "E", "area_percent_of_strongest": 3, "kinetic_energy_and_motion": "Mg 84%, Te 15%; stretches Mg–Te"}, {"frequency_cm-1": 238, "symmetry": "E", "area_percent_of_strongest": 5, "kinetic_energy_and_motion": "Mg 86%; stretches Mg–Te"}, {"frequency_cm-1": 242, "symmetry": "B2", "area_percent_of_strongest": 4, "kinetic_energy_and_motion": "Mg 83%, Te 16%; stretches Mg–Te"}, {"frequency_cm-1": 246, "symmetry": "E", "area_percent_of_strongest": 2, "kinetic_energy_and_motion": "Mg 96%; stretches Mg–Te"}, {"frequency_cm-1": 259, "symmetry": "B2", "area_percent_of_strongest": 2, "kinetic_energy_and_motion": "Mg 96%; stretches Mg–Te"}], "optical_modes_by_where_symmetry_allows_them": {"Raman": "2A1 + 2B1", "Raman and infrared": "4B2 + 6E", "neither Raman nor infrared": "A2"}, "mean_electronic_permittivity": 6.54}, "ground_state": {"method": "r²SCAN+rVV10", "program": "dft", "energy_above_hull_meV_per_atom": 115, "magnetic_order": "none"}, "notes_on_the_results": {"notes": ["Its lines under 50 cm⁻¹ aren't counted among the strongest, in the shares or in the efficiencies. They lie close to the laser's own line, and their areas go nearly as the inverse square of an unsure frequency. As calculated, and in percent of the strongest line above 50 cm⁻¹, the area is 129 at 41 cm⁻¹.", "For the three strongest lines above 50 cm⁻¹, the sites with at least 15% of the kinetic energy are: Te (78%) in the B2 line at 58 cm⁻¹; Te (100%) in the A1 line at 120 cm⁻¹; Te (81%) and Mg2 (19%) in the B1 line at 65 cm⁻¹. An element's sites are numbered in the structure's order.", "With a least direct gap of only 1.85 eV in r²SCAN+rVV10, the Raman strengths are rough, and in our test a gap of 1.2 eV gave ZnO the wrong strongest line. They grow fast as a gap narrows, so any error in the gap shows in them, and a laser of 2.33 eV that is near the real gap, or above it, gives other strengths, by resonance.", "Polar modes are given at their transverse frequencies, with only the Raman area that is scattered within about 15 cm⁻¹ of those. Their longitudinal and oblique waves scatter at other frequencies, up to 280 cm⁻¹, and are left out of the lines, the total and the shares."]}, "run_times": {"this_property": ["r²SCAN+rVV10 finite-difference Γ-point phonons with their ground state (8 atoms, 75 k-points): 22 s on 16 vCPUs (AMD EPYC).", "r²SCAN DFPT permittivity and Born charges with their ground state (8 atoms, 75 k-points, further k-points of its own for the field's response): 26 s on 16 vCPUs (Intel Xeon).", "r²SCAN DFPT Raman tensors and χ⁽²⁾ with their ground state (8 atoms, 4×4×4 k-mesh, 6×6×6 k-mesh for the density and further k-points of its own for the field's response): 5.2 min on 16 vCPUs (Intel Xeon).", "Together these used 97 vCPU-minutes."]}}